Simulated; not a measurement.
{"formula": "MnPdPtO6", "space_group": "P-31c", "property": "effective masses", "method": {"name": "r²SCAN without spin–orbit coupling or phonons, as the bare bands' conductivity masses, averaged over each edge's carriers at 300 K", "program": "The DFT code and BoltzTraP2 26.3.1", "known_error": "We have no test on magnets or on bands as narrow as its holes', whose masses depend strongly on the functional, and whose real carriers often hop as small polarons."}, "notes": ["A carrier's mass is the harmonic mean over directions.", "The distance to the next band is the least at one k-point, among the states within 0.1 eV of the edge.", "The masses are averaged over magnetic domains.", "The moments are held in their order, which a real crystal may have lost at 300 K. Another order, even of nearly the same energy, can halve or double a heavy mass.", "The remaining notes are on the crystal's structure and ground state.", "r²SCAN can choose the wrong magnetic order, or give one to a crystal that really has none."], "caution": "Some of these results are doubtful; see the notes after them.", "structure": {"cell": {"a": 5.022, "c": 8.227}, "sites": [["Mn", "2b", 0, 0, 0], ["Pd", "2c", "1/3", "2/3", 0.25], ["Pt", "2d", "2/3", "1/3", 0.25], ["O", "12i", -0.0001, 0.3311, 0.6198]], "relaxed_in": "r²SCAN", "starting_structure": "a calculated one from the Alexandria database"}, "values": {"electron_mass_mₑ": 1.0, "electron_masses_by_direction_mₑ": {"in the ab plane": 1.5, "along c": 0.64}, "electron_density_of_states_mass_mₑ": 1.1, "effective_density_of_conduction_states_at_300_K_per_cm3": 3e+19, "distance_to_the_next_conduction_band_of_its_spin_eV": 0.23, "hole_mass_mₑ": 3.8, "hole_masses_by_direction_mₑ": {"in the ab plane": 4.0, "along c": 3.3}, "hole_density_of_states_mass_mₑ": 4.2, "effective_density_of_valence_states_at_300_K_per_cm3": 2.2e+20, "distance_to_the_next_valence_band_of_its_spin_eV": 0.0}, "ground_state": {"method": "r²SCAN", "program": "dft", "energy_above_hull_meV_per_atom": 139, "magnetic_order": "antiferromagnetic"}, "notes_on_the_results": {"notes": ["The gap of these bands, 0.26 eV, is well under HSE06's, 1.11, but HSE06 can overstate the gaps of such compounds, so either may be the nearer.", "The real crystal may be a metal, without these band edges.", "The magnetic cell is twice as large as the crystal's primitive cell. That folds the bands, so the next band can be the same one, brought from another wavevector.", "The remaining notes are on the crystal's structure and ground state.", "A non-collinear magnetic order, of which none was calculated, is likely to be lower.", "The ground state's band edges weren't searched for again with spin–orbit coupling, so its gap with that may be too wide.", "Without a U, the gap in r²SCAN of a compound with moments on an open d shell can be several times too narrow."]}, "run_times": {"this_property": ["r²SCAN single point with band energies, 5 runs (36 atoms, 192 k-points, spin-polarised): from 45 s (bands at 52 k-points) to 5.3 min (bands at 287 k-points) on 16 vCPUs, summing to 14 min.", "BoltzTraP2, band interpolation and Boltzmann transport (36 atoms, 22 bands, 561 irreducible k-points): 9 s on 4 vCPUs (Intel Xeon).", "Together these used 3.9 vCPU-hours."]}}